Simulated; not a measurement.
{"formula": "ZnBe3Se4", "space_group": "P-43m", "property": "doping limits", "method": {"name": "r²SCAN supercells of the charged native defects, at one k-point, corrected for their size, and set against HSE06's band edges", "program": "VASP 6.6.1, with our DFT code for the band edges and the permittivity, and pydefect 0.10.1 for the correction", "known_error": "Where two crystals' limits differed by 0.75 eV or more, the one with the lower value had reached the higher measured carrier density in 26 of 26 p-type pairs, mostly against three oxides, and 36 of 47 n-type ones, and in wide gaps the limits can be too hopeful by 0.7 eV or more."}, "notes": ["The limits are from vacancies of Zn, Be and Se; interstitial Zn, Be and Se; the antisites Se on Zn, Se on Be, Zn on Se and Be on Se. Net charges are in brackets, with any spin. With its electrons paired, each is taken at its usual charges, or, if it has none, at growing charges of both signs, up to one that is too great for it, and beyond 4 only as far as its ions' full charges lead. Unpaired electrons are tried where one of those states has a level for them. A listed state needn't be the defect's stable one anywhere in the gap, and at a high charge may include carriers that the host traps beside it. The supercell has 64 atoms, and its images lie 10.6 Å apart. There, at one mean-value k-point, away from Γ, VASP relaxed 50 defect structures with PBEsol, and then, with r²SCAN, each defect's best at each charge that it held. A relaxation stops, often at its first step in the second functional, once it is predicted to gain under 4 meV more in the first or 8 meV in the second, and that gain is counted. One that runs out of steps may have up to 50 meV left. The size correction (after Kumagai and Oba) uses a static permittivity of 8.1.", "A limit is the Fermi level at which the first of these native defects costs nothing, and says nothing of whether a dopant dissolves or is shallow.", "The remaining notes are on the crystal's structure and ground state.", "The gap in r²SCAN is typically 20 to 30% too narrow, by our tests."], "structure": {"cell": {"a": 5.293}, "sites": [["Zn", "1a", 0, 0, 0], ["Be", "3c", 0, 0.5, 0.5], ["Se", "4e", 0.2618, 0.2618, 0.2618]], "relaxed_in": "r²SCAN", "starting_structure": "a calculated one, made by putting other elements into a structure from the Materials Project or the Crystallography Open Database and relaxing it with the learned potential PET-OMat"}, "values": {"host_band_gap_eV": 3.56, "p_type_limit_above_valence_band_eV": -0.46, "n_type_limit_below_conduction_band_eV": 0.81, "growth_for_these_limits": "the best for each doping"}, "ground_state": {"method": "r²SCAN", "program": "our DFT code", "energy_above_hull_meV_per_atom": 25, "magnetic_order": "none"}, "notes_on_the_results": {"notes": ["Aligned by the mean electrostatic potential, HSE06's valence-band top lies 0.34 eV below r²SCAN's, and its conduction-band bottom 0.06 eV above r²SCAN's, whose gap is 3.17 eV with the supercell's settings. The chemical potentials are bounded by the crystal's competing phases, calculated in our DFT code with r²SCAN at 0 K. Any lower form of its own formula is ignored. These energies put the crystal 25 meV per atom above its competing phases of other formulas, which is within the functional's error, so it is taken as level with them, which narrows the chemical potentials' range or fixes them.", "p-type limit: −0.46 eV, counted from the valence-band top into the gap, and so inside the band. Only with the Fermi level there would interstitial Be (2+) and Se on Zn (2+) cost nothing. This is with chemical potentials, counted from the elements at 0 K, of −1.68 eV for Zn, −1.85 eV for Be and −0.03 eV for Se, in equilibrium with solid BeSe from the Materials Project and solid ZnSe from the Materials Project.", "In that growth, with the Fermi level at the valence-band top, the formation energies, in the order in which the donors would pin it, are 0.93 eV for interstitial Be (2+), 0.93 eV for Se on Zn (2+), 1.20 eV for Se on Be (2+), 1.36 eV for the Se vacancy (2+), 1.71 eV for interstitial Zn (2+), 4.30 eV for Be on Se (4+), 1.49 eV for Se on Be (+, spin 1/2), 1.51 eV for Se on Zn (+, spin 1/2), 4.57 eV for Be on Se (3+, spin 1/2), 3.53 eV for Zn on Se (2+), 4.89 eV for Be on Se (2+), 2.95 eV for the Se vacancy (+, spin 1/2), 3.95 eV for interstitial Zn (+, spin 1/2), 4.89 eV for Zn on Se (+, spin 1/2) and 6.33 eV for Be on Se (+, spin 1/2). Interstitial Be (2+) has 4 Se at 2.19 to 2.22 Å.", "n-type limit: 0.81 eV, counted from the conduction-band bottom into the gap. With the Fermi level there, the Be vacancy (2−) costs nothing. This is with chemical potentials, counted from the elements at 0 K, of 0.00 eV for Zn, −0.18 eV for Be and −1.70 eV for Se, in equilibrium with elemental Zn, solid BeSe from the Materials Project and solid ZnSe from the Materials Project.", "In that growth, with the Fermi level at the conduction-band bottom, the formation energies, in the order in which the acceptors would pin it, are −1.61 eV for the Be vacancy (2−), −1.51 eV for the Zn vacancy (2−), 1.72 eV for the Se vacancy (3−, spin 1/2), 1.44 eV for the Se vacancy (2−), 4.07 eV for Zn on Se (4−), 1.09 eV for the Be vacancy (−, spin 1/2), 2.33 eV for Zn on Se (2−), 3.56 eV for Be on Se (3−, spin 1/2), 1.19 eV for the Zn vacancy (−, spin 1/2), 5.05 eV for Be on Se (4−), 2.86 eV for Be on Se (2−), 1.82 eV for the Se vacancy (−, spin 1/2), 4.00 eV for interstitial Se (2−), 2.42 eV for Zn on Se (−, spin 1/2), 3.29 eV for Be on Se (−, spin 1/2) and 4.72 eV for interstitial Se (−, spin 1/2). Where a defect costs more at a greater charge, by these energies it never takes that charge with the Fermi level in the gap. Around the Be vacancy (2−), its 4 nearest Se (at first 2.26 Å away) move by under 0.05 Å on average.", "HSE06 often falls short in a gap this wide. DD-RSH-CAM, a hybrid whose exact exchange follows the crystal's screening in r²SCAN, puts the band edges 4.0 eV apart, by our DFT code and without spin–orbit coupling. With its edges in place of HSE06's, the same defects would give a p-type limit of −0.24 eV and an n-type limit of 1.02 eV. In our tests on four oxides and nitrides, published n-type limits lay within about 0.2 eV of DD-RSH-CAM's, and three p-type ones between the two hybrids'.", "Se on Zn (4+), Se on Zn (3+), Se on Be (4+), Se on Be (3+), Zn on Se (4+) and Zn on Se (3+) are left out, since each doesn't hold that charge here, and takes electrons from the valence band or from distant atoms. Zn on Se (3−) is left out, since it doesn't hold that charge here, and gives electrons to the conduction band or to distant atoms. Whether a defect holds a charge was tested only in PBEsol or r²SCAN, so a state that is left out might be held with the Fermi level between r²SCAN's band edge and HSE06's. The p-type limit lies beyond r²SCAN's own band edge, so such a state could pin the Fermi level sooner. A hole or an electron in a wide orbital that is made of a band's own states is taken to move with that band's edge from r²SCAN to HSE06. The formation energies above include that change, which is 0.34 eV for the Zn vacancy (−, spin 1/2), 0.34 eV for the Be vacancy (−, spin 1/2) and 0.12 eV for Be on Se (4−)."]}, "run_times": {"this_property": ["Our DFT code, r²SCAN single point (8 atoms, 54 k-points): 6 s on 4 vCPUs (AMD EPYC).", "Our DFT code, HSE06 single point (8 atoms, 32 k-points): 10 s on 16 vCPUs (AMD EPYC).", "Our DFT code, r²SCAN single point with band energies (8 atoms, 128 k-points, bands at 4 k-points): 9 s on 4 vCPUs (AMD EPYC).", "Our DFT code, r²SCAN DFPT Γ-point phonons, permittivity and Born charges with their ground state (8 atoms, 54 k-points, further k-points of its own for the field's response): 44 s on 4 vCPUs (AMD EPYC).", "pydefect, finite-size charge corrections, 81 runs: 2 to 6 s each on 4 vCPUs (AMD EPYC), summing to 4.2 min.", "Our DFT code, r²SCAN DFPT permittivity and Born charges with their ground state (8 atoms, 54 k-points, further k-points of its own for the field's response): 15 s on 4 vCPUs (AMD EPYC).", "Our DFT code, RPA@r²SCAN dielectric matrix at one q-point with its ground state (8 atoms, 4 k-points, 1,331 empty bands, 150 eV screening cutoff): 11 s on 16 vCPUs (AMD EPYC).", "Our DFT code, DD-RSH-CAM single point (8 atoms, 32 k-points): 13 s on 16 vCPUs (AMD EPYC).", "Its runs, timed or not, include those on the perfect crystal, and any on an element, but not those behind its hull of competing phases."]}}